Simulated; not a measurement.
{"formula": "NiRh4Ir4", "space_group": "I4/mmm", "property": "relaxed structure and formation energy", "method": {"name": "r²SCAN", "program": "our DFT code", "known_error": "On magnetic metals in our tests, it missed measured formation enthalpies by 0.08 eV per atom and volumes by 2% on average. Its competing phases and elements may have used any of our builds. Put on one zero, their energies agreed within 0.13 meV per atom in nine of ten, but about one magnetic run in fifty ended in another state."}, "notes": ["A learned potential took the relaxation's first steps, and DFT finished it. No distortion of lower symmetry was looked for, except any that an order of spins or orbitals brings, so the crystal may be unstable against one.", "The values with spin–orbit coupling rest on a further run, with no atom moved and the spins started along c. All the others leave it out. In our tests on six compounds, our DFT code and VASP differed by 0.01 eV per atom on average in the coupling's effect on the formation energy.", "The hull is built from a list of measured and predicted phases of these elements, in the same method. Most of those were relaxed by a learned potential and then loosely by DFT, which in a few left the potential's cell as it was.", "In our tests the cohesive energies of 22 transition metals missed by 0.4 eV per atom on average, and a compound carries its elements' errors in proportion.", "The states at the Fermi level are averaged over about 0.1 eV.", "The formation energy is relative to ferromagnetic fcc Ni, fcc Rh and fcc Ir.", "Our list of phases has no other structure of this formula, so none was compared."], "caution": "Some of these results are doubtful; see the notes after them.", "values": {"formation_energy_eV_per_atom": -0.005, "energy_above_hull_meV_per_atom": 20, "cohesive_energy_eV_per_atom": 6.11, "band_gap_eV": 0.0, "states_at_fermi_level_per_eV_per_atom": 1.18, "unenhanced_sommerfeld_coefficient_mJ_per_K2_per_mol_of_atoms": 2.77, "density_g_per_cm3": 16.79, "volume_Å3_per_atom": 13.61, "magnetic_order": "antiferromagnetic", "kind_of_order_is_decided_in_this_method": false, "net_moment_μB_per_formula_unit": 0.0, "formation_energy_with_spin_orbit_eV_per_atom": -0.019, "band_gap_with_spin_orbit_eV": 0.0, "states_at_fermi_level_with_spin_orbit_per_eV_per_atom": 1.18, "dimensions_of_bonding": 3, "is_polar": false, "nearest_neighbours_Å": {"Ni–Rh": 2.66, "Rh–Ir": 2.67}, "neighbours": {"Ni": "4 Rh at 2.66 Å and 8 Ir at 2.67 Å [cuboctahedron]", "Rh": "1 Ni at 2.66 Å, 6 Ir (4 at 2.67 and 2 at 2.69 Å) and 5 Rh (4 at 2.71 and 1 at 2.73 Å) [cuboctahedron]", "Ir": "6 Rh (4 at 2.67 and 2 at 2.69 Å), 4 Ir (2 at 2.67 and 2 at 2.69 Å) and 2 Ni at 2.67 Å [cuboctahedron]"}, "shortest_distances_of_other_pairs_Å": {"Ni–Ni": 3.79}, "lowest_mixture_of_other_formulas": [{"formula": "Rh2Ir", "space_group": "Immm", "share_of_atoms": 0.444, "formation_energy_eV_per_atom": -0.025, "structure_is_from": "Alexandria"}, {"formula": "Rh4Ir5", "space_group": "I4/mmm", "share_of_atoms": 0.333, "formation_energy_eV_per_atom": -0.028, "structure_is_from": "OQMD"}, {"formula": "NiIr", "space_group": "I4_1/amd", "share_of_atoms": 0.222, "formation_energy_eV_per_atom": -0.021, "structure_is_from": "Alexandria"}], "energy_above_that_mixture_meV_per_atom": 20}, "structure": {"cell": {"a": 8.046, "c": 3.786}, "sites": [["Ni", "2a", 0, 0, 0], ["Rh", "8i", 0.3301, 0, 0], ["Ir", "8h", 0.334, 0.334, 0]], "relaxed_in": "r²SCAN", "before_relaxation": {"source": "a calculated one from the Alexandria database", "space_group": "I4/mmm", "cell": {"a": 8.126, "c": 3.826}, "sites": [["Ni", "2a", 0, 0, 0], ["Rh", "8i", 0.33, 0, 0], ["Ir", "8h", 0.334, 0.334, 0]]}}, "notes_on_the_results": {"notes": ["The magnetic order is undecided, since the lowest states are too close to rank with confidence. DFT often gives a metal weak moments that the real one lacks, so this one's may not be real."]}, "run_times": {"relaxation_and_ground_state": ["The learned potential PET-OMat, first guess at the structure, which DFT may not use (9 atoms): 6 s on 4 vCPUs (AMD EPYC).", "Our DFT code, r²SCAN single point, 8 runs (9 atoms): from 9 s (375 k-points, light settings) to 44 s (768 k-points, spin-polarised, light settings) on 4 vCPUs (AMD EPYC), summing to 3.1 min.", "Our DFT code, r²SCAN single point, 5 runs (spin-polarised): from 14 s (18 atoms, 192 k-points, light settings) to 2.1 min (36 atoms, 192 k-points, light settings) on 16 vCPUs (AMD EPYC), summing to 3.8 min.", "Our DFT code, r²SCAN relaxation, 3 runs (spin-polarised): from 16 s (9 atoms, 320 k-points, 5 steps) to 32 s (18 atoms, 324 k-points, 4 steps) on 16 vCPUs (AMD EPYC), summing to 66 s.", "Our DFT code, r²SCAN single point with band energies (18 atoms, 324 k-points, bands at 99 k-points, spin-polarised): 37 s on 16 vCPUs (AMD EPYC).", "Our DFT code, r²SCAN single point with density of states (18 atoms, 108 k-points, 864-point k-mesh for the density of states, spin-polarised): 29 s on 16 vCPUs (AMD EPYC).", "Our DFT code, r²SCAN+SOC single point with density of states (18 atoms, 108 k-points, 864-point k-mesh for the density of states): 1.7 min on 16 vCPUs (AMD EPYC).", "Together these used 2.2 vCPU-hours."]}}